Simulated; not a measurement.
{"formula": "CrGeOS", "space_group": "R3m", "property": "plasma frequency and Fermi velocity", "method": {"name": "r²SCAN+rVV10", "program": "The DFT code and BoltzTraP2 26.3.1", "known_error": "In our tests on 28 metals, its plasma frequencies missed the measured ones by 13% in the median and were mostly too high, most of all in the magnets Fe and FeSn, at 1.7 and 2.6 times the measured."}, "notes": ["BoltzTraP2 interpolated the bands from 15548 irreducible k-points. The sums over the Fermi surface are at 300 K, without spin–orbit coupling. The plasma frequency is Drude's, unscreened. All electrons are taken to have one mean free path λ, which isn't calculated. Correlations that make electrons heavier are left out.", "These are the figures of the magnetic order that is given, and can change much with that order.", "The remaining notes are on the crystal's structure and ground state.", "Without a U, r²SCAN+rVV10 can turn an insulating sulfide or selenide with moments into a metal, as r²SCAN did GaV₄S₈ in our tests, though most such metals had no gap in HSE06 either.", "r²SCAN+rVV10 can give a metal moments that are too large, or that the real one lacks, and can choose the wrong order."], "caution": "Some of these results are doubtful; see the notes after them.", "values": {"plasma_frequency_eV": 4.2, "rms_fermi_velocity_1e5_m_per_s": 5.73, "resistivity_times_mean_free_path_1e-16_ohm_m2": 22.5, "lowest_plasma_frequency_eV": 0.58, "highest_plasma_frequency_eV": 5.12, "resistivity_times_mean_free_path_along_best_axis_1e-16_ohm_m2": 15.5, "resistivity_times_mean_free_path_along_worst_axis_1e-16_ohm_m2": 238}, "structure": {"cell": {"a": 3.013, "c": 22.995}, "sites": [["Cr", "3a", 0, 0, 0], ["Ge", "3a", 0, 0, 0.4673], ["O", "3a", 0, 0, 0.3862], ["S", "3a", 0, 0, 0.2685]], "relaxed_in": "r²SCAN+rVV10", "starting_structure": "a calculated one from the Alexandria database"}, "ground_state": {"method": "r²SCAN+rVV10", "program": "dft", "energy_above_hull_meV_per_atom": 426, "magnetic_order": "antiferromagnetic"}, "notes_on_the_results": {"notes": ["The plasma frequency is 5.12 eV in the ab plane and 0.58 along c, with a root mean square of 4.20. On their own k-mesh, these sums have 0.31 states per eV and atom at the Fermi level.", "The resistivity times λ is 15.5 × 10⁻¹⁶ Ω m² in the ab plane and 238 along c, with a harmonic mean of 22.5.", "These figures aren't quite converged: between the two densest k-meshes that were used, the lowest, the middle and the highest plasma frequency differ by 0.06, 0.08 and 0.02 eV, and their root mean square by 1%.", "The remaining notes are on the crystal's structure and ground state.", "Another structure of this formula, one from Alexandria in space group Cm, lies 40 meV per atom below the crystal.", "A non-collinear magnetic order, of which none was calculated, is likely to be lower.", "In its magnetic order, a distortion strains the crystal by up to 1.5% and shifts atoms by up to 0.05 Å, which is averaged out in the structure that is given."]}, "run_times": {"this_property": ["r²SCAN+rVV10 single point with band energies, 41 runs (16 atoms, 1,024 k-points, spin-polarised): from 1.8 min (bands at 95 k-points) to 5.2 min (bands at 707 k-points) on 16 vCPUs, summing to 2.4 h.", "BoltzTraP2, band interpolation and Boltzmann transport, 4 runs (16 atoms, 12 bands): from 8 s (95 irreducible k-points) to 24 s (1,936 irreducible k-points) on 4 vCPUs (Intel Xeon), summing to 53 s.", "BoltzTraP2, band interpolation and Boltzmann transport, 2 runs (16 atoms, 12 bands): 78 s (5,318 irreducible k-points) and 14 min (15,548 irreducible k-points) on 32 vCPUs (Intel Xeon).", "Together these used 46 vCPU-hours."]}}